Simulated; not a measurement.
{"formula": "Co3N", "space_group": "P6_322", "property": "relaxed structure and formation energy", "method": {"name": "r²SCAN", "program": "dft", "known_error": "On magnetic metals in our tests, it missed measured formation enthalpies by 0.08 eV per atom and volumes by 2% on average."}, "notes": ["A learned potential took the relaxation's first steps, and DFT finished it. No distortion of lower symmetry was looked for, except any that an order of spins or orbitals brings, so the crystal may be unstable against one.", "The hull is built from a list of measured and predicted phases of these elements, in the same method. Most of those were relaxed by a learned potential and then loosely by DFT, which in a few left the potential's cell as it was.", "In our tests the cohesive energies of 22 transition metals missed by 0.4 eV per atom on average, and a compound carries its elements' errors in proportion.", "The states at the Fermi level are averaged over about 0.1 eV.", "The relaxed crystal is itself among the listed phases, one from the Materials Project.", "r²SCAN can give a metal moments that are too large, or that the real one lacks, and can choose the wrong order.", "r²SCAN puts the magnetic metals Cr, Fe and Co too low in energy beside many of their compounds, so this crystal's energy above the hull may be too high."], "caution": "Some of these results are doubtful; see the notes after them.", "structure": {"cell": {"a": 4.538, "c": 4.339}, "sites": [["Co", "6g", 0.3263, 0, 0], ["N", "2c", "1/3", "2/3", 0.25]], "relaxed_in": "r²SCAN", "before_relaxation": {"source": "a calculated one from the Materials Cloud three-dimensional crystals database, as copied in the data set Massive Atomic Diversity", "space_group": "P6_322", "cell": {"a": 4.469, "c": 4.268}, "sites": [["Co", "6g", 0.3254, 0, 0], ["N", "2c", "1/3", "2/3", 0.25]]}}, "values": {"formation_energy_eV_per_atom": 0.17, "energy_above_hull_meV_per_atom": 174, "cohesive_energy_eV_per_atom": 4.57, "band_gap_eV": 0.0, "states_at_fermi_level_per_eV_per_atom": 0.43, "unenhanced_sommerfeld_coefficient_mJ_per_K2_per_mol_of_atoms": 1.0, "density_g_per_cm3": 8.19, "volume_Å3_per_atom": 9.67, "magnetic_order": "antiferromagnetic", "kind_of_order_is_decided_in_this_method": true, "net_moment_μB_per_formula_unit": 0.0, "dimensions_of_bonding": 3, "is_polar": false, "nearest_neighbours_Å": {"Co–N": 1.87}, "neighbours": {"Co": "2 N at 1.87 Å (130° apart) and 12 Co at 2.56 to 2.68 Å", "N": "6 Co at 1.87 Å [NCo₆ octahedron]"}, "lowest_mixture_of_other_formulas": [{"formula": "Co", "share_of_atoms": 0.75}, {"formula": "N2", "space_group": "Pa-3", "share_of_atoms": 0.25, "formation_energy_eV_per_atom": -0.016, "structure_is_from": "the Materials Project"}], "energy_above_that_mixture_meV_per_atom": 174}, "measured": ["Measured on Co3N (hexagonal close-packed): density 7.92 g/cm³."], "notes_on_the_results": {"notes": ["The formation energy is relative to ferromagnetic fcc Co (lower in r²SCAN than its usual form) and N₂ molecules.", "Another structure of this formula, one built by analogy with a form of Fe₃N, in space group P312, lies 3 meV per atom above the crystal, which counts as a tie, and has nearly the same volume.", "In its magnetic order, a distortion shifts atoms by up to 0.03 Å, which is averaged out in the structure that is given."]}, "run_times": {"relaxation_and_ground_state": ["r²SCAN single point, 8 runs: from 14 s (8 atoms, 8×8×8 k-mesh, light settings) to 2.8 min (8 atoms, 1,452 k-points, spin-polarised) on 4 vCPUs (Intel Xeon), summing to 11 min.", "r²SCAN single point, 10 runs (spin-polarised): from 44 s (8 atoms, 8×8×8 k-mesh, light settings) to 4.2 min (16 atoms, 256 k-points, light settings) on 16 vCPUs, summing to 16 min.", "r²SCAN relaxation, 3 runs (spin-polarised): from 1.7 min (8 atoms, 576 k-points, 5 steps) to 2.4 min (16 atoms, 320 k-points, 6 steps) on 16 vCPUs, summing to 5.9 min.", "r²SCAN single point with band energies (16 atoms, 600 k-points, bands at 206 k-points, spin-polarised): 2.8 min on 16 vCPUs (AMD EPYC).", "Together these used 7.3 vCPU-hours."]}}